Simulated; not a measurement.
{"formula": "CaRh6As4", "space_group": "P-6m2", "property": "Bader charges", "method": {"name": "r²SCAN, with Bader's analysis of the density", "program": "our DFT code", "known_error": "In our tests on over 100 crystals, our DFT code's and VASP's mean charges of an element differed by 0.01 e in the median, and by about 0.3 e at most, in perchlorates, where our DFT code's match a calculation with all the electrons."}, "notes": ["Sites are numbered by element in the order of the structure's list, and are given only where an element's atoms differ by 0.05 e or more.", "A Bader charge is not an oxidation state: in a salt it's usually smaller, and in an alloy it also counts how the atoms share the space.", "Our own script averages the atoms' charges, and gives any maximum of the density on a bond between two like atoms of a non-metal or metalloid to those atoms.", "Electrons between the atoms, as in an electride, count as an atom's unless the density has a maximum there."], "structure": {"cell": {"a": 7.229, "c": 3.772}, "sites": [["Ca", "1a", 0, 0, 0], ["Rh", "3j", 0.5347, 0.4653, 0], ["Rh", "3k", 0.1999, 0.8001, 0.5], ["As", "1c", "1/3", "2/3", 0], ["As", "3k", 0.8118, 0.1882, 0.5]], "relaxed_in": "r²SCAN", "starting_structure": "a measured one from the Crystallography Open Database"}, "values": {"mean_charges_e": {"Ca": 1.41, "Rh": -0.19, "As": -0.06}, "charges_of_unlike_sites_e": {"Rh1": -0.1, "Rh2": -0.29, "As1": 0.13, "As2": -0.12}, "mean_basin_volumes_Å3": {"Ca": 12.4, "Rh": 16.1, "As": 15.5}}, "ground_state": {"method": "r²SCAN", "program": "our DFT code", "energy_above_hull_meV_per_atom": 0, "magnetic_order": "none"}, "run_times": {"this_property": ["Our DFT code, r²SCAN single point with Bader charges (11 atoms, 637 k-points): 51 s on 4 vCPUs (AMD EPYC)."]}}